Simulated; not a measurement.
{"formula": "Ag2SnGeS4", "space_group": "Pmn2_1", "property": "doping limits", "method": {"name": "r²SCAN supercells of the charged native defects, at one k-point, corrected for their size, and set against HSE06's band edges", "program": "VASP 6.6.1, with our DFT code for the band edges and the permittivity, and pydefect 0.10.1 for the correction", "known_error": "Where two crystals' limits differed by 0.75 eV or more, the one with the lower value had reached the higher measured carrier density in 26 of 26 p-type pairs, mostly against three oxides, and 36 of 47 n-type ones, and in wide gaps the limits can be too hopeful by 0.7 eV or more."}, "notes": ["The limits are from vacancies of Ag, Sn, Ge and S; interstitial Ag, Sn, Ge and S; the antisites S on Ag, S on Ge, S on Sn, Ag on S, Ge on Ag, Ge on Sn, Sn on Ag, Ag on Sn, Ge on S, Sn on S and Sn on Ge. Net charges are in brackets, with any spin. With its electrons paired, each is taken at its usual charges, or, if it has none, at growing charges of both signs, up to one that is too great for it, and beyond 4 only as far as its ions' full charges lead. Unpaired electrons are tried where one of those states has a level for them. A listed state needn't be the defect's stable one anywhere in the gap, and at a high charge may include carriers that the host traps beside it. The supercell has 64 atoms, and its images lie 12.5 Å apart. There, at one mean-value k-point, away from Γ, VASP relaxed 91 defect structures with PBEsol, and then, with r²SCAN, each defect's best at each charge that it held. A relaxation stops, often at its first step in the second functional, once it is predicted to gain under 4 meV more in the first or 8 meV in the second, and that gain is counted. One that runs out of steps may have up to 50 meV left. The size correction (after Kumagai and Oba) uses a static permittivity of 10 to 25 by axis.", "A limit is the Fermi level at which the first of these native defects costs nothing, and says nothing of whether a dopant dissolves or is shallow.", "The remaining notes are on the crystal's structure and ground state.", "r²SCAN puts Cu's and Ag's filled d levels too high, so such a compound's gap is typically 0.6 to 1.1 eV too narrow, and can close."], "caution": "Some of these results are doubtful; see the notes after them.", "structure": {"cell": {"a": 9.177, "b": 6.549, "c": 6.229}, "sites": [["Ag", "4b", 0.2464, 0.2007, 0], ["Sn", "2a", 0, 0.7357, 0.0324], ["Ge", "2a", 0, 0.3385, 0.4964], ["S", "2a", 0, 0.347, 0.1324], ["S", "2a", 0, 0.663, 0.6123], ["S", "4b", 0.2037, 0.1863, 0.5945]], "relaxed_in": "r²SCAN", "starting_structure": "a calculated one from the Alexandria database"}, "values": {"host_band_gap_eV": 2.19, "p_type_limit_above_valence_band_eV": 0.03, "n_type_limit_below_conduction_band_eV": 1.0, "growth_for_these_limits": "the best for each doping"}, "ground_state": {"method": "r²SCAN", "program": "our DFT code", "energy_above_hull_meV_per_atom": 11, "magnetic_order": "none"}, "notes_on_the_results": {"notes": ["Aligned by the mean electrostatic potential, HSE06's valence-band top lies 0.27 eV below r²SCAN's, and its conduction-band bottom 0.15 eV above r²SCAN's, whose gap is 1.77 eV with the supercell's settings. These values leave out spin–orbit coupling, which narrows the ground state's gap by 0.02 eV. The chemical potentials are bounded by the crystal's competing phases, calculated in our DFT code with r²SCAN at 0 K. Any lower form of its own formula is ignored. These energies put the crystal 11 meV per atom above its competing phases of other formulas, which is within the functional's error, so it is taken as level with them, which narrows the chemical potentials' range or fixes them.", "p-type limit: 0.03 eV, counted from the valence-band top into the gap. With the Fermi level there, Sn on Ag (+) costs nothing. By HSE06's edges that is too near the edge to tell whether p-type doping is hindered. This is with chemical potentials, counted from the elements at 0 K, of −0.01 eV for Ag, −0.47 eV for Sn, −0.27 eV for Ge and −0.50 eV for S, in equilibrium with solid SnS from the Materials Project, solid Ag₂GeS₃ from our own calculations, solid Sn₂S₃ from the Materials Project and solid Ag₈GeS₆ from the Materials Project. The limit depends on how stable solid Ag₂GeS₃ really is, for which only a predicted structure was used.", "In that growth, with the Fermi level at the valence-band top, the formation energies, in the order in which the donors would pin it, are −0.03 eV for Sn on Ag (+), −0.02 eV for interstitial Ag (+), −0.01 eV for Sn on Ag (2+, spin 1/2), 0.16 eV for Sn on Ag (3+), 0.56 eV for Ge on Ag (3+), 0.38 eV for the S vacancy (2+), 0.46 eV for interstitial Sn (2+), 0.48 eV for Ge on Ag (2+, spin 1/2), 0.51 eV for interstitial Ge (2+), 0.87 eV for interstitial Sn (3+, spin 1/2), 0.30 eV for Ge on Ag (+), 0.32 eV for Ag on S (+), 0.98 eV for interstitial Ge (3+, spin 1/2), 0.67 eV for Ge on Sn (2+), 1.53 eV for interstitial Sn (4+), 1.55 eV for interstitial Ge (4+), 1.21 eV for Ag on S (3+), 1.47 eV for S on Ag (3+), 0.71 eV for Ge on Sn (+, spin 1/2), 1.94 eV for S on Sn (2+), 1.03 eV for the S vacancy (+, spin 1/2), 2.15 eV for S on Ge (2+), 1.67 eV for S on Ag (+), 1.80 eV for interstitial Ge (+, spin 1/2), 1.89 eV for interstitial Sn (+, spin 1/2) and 2.40 eV for S on Ge (+, spin 1/2). Where a defect costs more at a greater charge, by these energies it never takes that charge with the Fermi level in the gap. Sn on Ag (+) has 5 S at 2.74 to 3.17 Å, where Ag had 4 S at 2.56 to 2.64 Å, and lies 0.4 Å off the site.", "n-type limit: 1.00 eV, counted from the conduction-band bottom into the gap. With the Fermi level there, Ag on Sn (−) costs nothing. This is with chemical potentials, counted from the elements at 0 K, of 0.00 eV for Ag, −0.42 eV for Sn, −0.15 eV for Ge and −0.55 eV for S, in equilibrium with elemental Ag, solid SnS from the Materials Project, solid SnGeS₃ from the Materials Project and solid Ag₂GeS₃ from our own calculations. The limit depends on how stable solid Ag₂GeS₃ really is, for which only a predicted structure was used.", "In that growth, with the Fermi level at the conduction-band bottom, the formation energies, in the order in which the acceptors would pin it, are −1.00 eV for Ag on Sn (−), −0.91 eV for the Ag vacancy (−), −1.49 eV for the Sn vacancy (2−), −1.18 eV for the Ge vacancy (4−), −0.57 eV for the S vacancy (2−), −0.36 eV for Ag on S (3−), −0.33 eV for the Ge vacancy (3−, spin 1/2), −0.20 eV for Sn on Ge (2−), 0.03 eV for Ge on S (2−), 0.54 eV for interstitial S (3−, spin 1/2), 0.50 eV for interstitial S (2−), 0.28 eV for Sn on Ge (−, spin 1/2), 0.66 eV for Sn on S (2−), 0.67 eV for Ag on S (2−, spin 1/2), 0.34 eV for the Sn vacancy (−, spin 1/2), 0.62 eV for Ag on S (−), 0.98 eV for Ge on S (−, spin 1/2), 1.32 eV for interstitial S (−, spin 1/2) and 1.37 eV for Sn on S (−, spin 1/2). Where a defect costs more at a greater charge, by these energies it never takes that charge with the Fermi level in the gap. Ag on Sn (−) has 3 S at 2.46 to 2.51 Å, where Sn had 4 S at 2.62 to 2.79 Å (of which 1 S is now 3.81 Å away), and lies 1.3 Å off the site.", "Interstitial Ag (2+), S on Ag (2+), S on Sn (+) and Ag on S (2+) are left out, since each doesn't hold that charge here, and takes electrons from the valence band or from distant atoms. The S vacancy (−) is left out, since it doesn't hold that charge here, and gives electrons to the conduction band or to distant atoms. Whether a defect holds a charge was tested only in PBEsol or r²SCAN, so a state that is left out might be held with the Fermi level between r²SCAN's band edge and HSE06's. The p-type limit lies beyond r²SCAN's own band edge, so such a state could pin the Fermi level sooner. A hole or an electron in a wide orbital that is made of a band's own states is taken to move with that band's edge from r²SCAN to HSE06. The formation energies above include that change, which is 0.55 eV for interstitial Ge (4+), 0.27 eV for interstitial Ge (3+, spin 1/2), 0.55 eV for interstitial Sn (4+), 0.27 eV for interstitial Sn (3+, spin 1/2) and 0.27 eV for the Sn vacancy (−, spin 1/2)."]}, "run_times": {"this_property": ["Our DFT code, r²SCAN single point (16 atoms, 24 k-points): 12 s on 4 vCPUs (AMD EPYC).", "Our DFT code, HSE06 single point with band energies (16 atoms, 24 k-points, bands at 9 k-points): 3.4 min on 16 vCPUs (AMD EPYC).", "Our DFT code, r²SCAN single point with band energies (16 atoms, 64 k-points, bands at 4 k-points): 21 s on 4 vCPUs (Intel Xeon).", "Our DFT code, r²SCAN DFPT Γ-point phonons, permittivity and Born charges with their ground state (16 atoms, 36 k-points, 567-point k-mesh for the density and further k-points of its own for the field's response): 5.6 min on 16 vCPUs (AMD EPYC).", "pydefect, finite-size charge corrections, 136 runs: 1 to 3 s each on 4 vCPUs (AMD EPYC), summing to 4.8 min.", "Its runs, timed or not, include those on the perfect crystal, and any on an element, but not those behind its hull of competing phases."]}}